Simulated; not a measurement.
{"material": "amorphous Ge₃₅Se₃₆Te₂₉", "family": "infrared chalcogenide glasses", "design": {"base": "Se", "second": "Te", "second_percent": 29, "third": "Ge", "third_percent": 35, "fourth": null, "fourth_percent": 0}, "nominal_atomic_percent": {"Ge": 35.0, "Se": 36.0, "Te": 29.0}, "method": "One cell of this glass, which learned potentials quenched from the melt and DFT then relaxed. One cell's values scatter about the glass's. The melts were cooled under a load, which was chosen to bring six trial glasses near their measured densities. So fast a quench leaves more disorder than a real glass has, and the composition may really crystallise or unmix. VASP then calculated the cells in r²SCAN+rVV10 at one k-point, without spin. A cell counts as relaxed if no force is over 0.15 eV/Å. A learned potential proposes how the ions follow a strain or a field, and directions in which it slides are pinned. That can leave one cell's modulus a fifth too high. The moduli are Voigt's averages, an upper bound. Neighbours are counted within 0.4 Å of the sum of their covalent radii but not across four-membered rings, and their means are over the atoms. The mean bond length averages each kind of bond's median. The formation energy is from the elements' crystals and molecules, whose runs had their own cutoff and k-meshes, with no correction. The electrons' responses are plain r²SCAN's. The spectrum is of independent electrons on a finer mesh, with the empty bands raised by HSE06's shift. Tauc's line is fitted where α is 100,000 to 400,000 per cm. The index is at 1550 nm, from that spectrum alone. The index leaves out the defects' absorption, below the Tauc gap or under 0.25 eV in r²SCAN. A nearly gapless cell's index can be a fifth from the others'.", "check_against_measurements": {"summary": "Against measurements on chalcogenide films and glasses, this method's mean error, and its root-mean-square error in a change, were: density 3% low and 4% (32 cases, and 1 with no value); Young's modulus 14% low and 20% (32 cases); index 7% high and 11% (18 cases); dielectric constant κ 4% high and 24% (8 cases, and 2 with no value); Tauc gap 22% low and 29% (27 cases). Over amorphous materials of all sorts, they were 1% high and 2% for 50 bond lengths, and 1% high and 13% for 53 coordination numbers. Between like materials the Tauc gap did no better than predicting no change. There were too few cases to judge dielectric constant κ. No formation energy or thermal conductivity was compared.", "properties": {"density": {"bar": "met", "least_change_taken_as_resolved": "10%"}, "Young's modulus": {"bar": "missed, with an error in a change of 20%, against a bar of 13% and 44% for predicting no change", "least_change_taken_as_resolved": "22%"}, "refractive index": {"bar": "missed, with an error in a change of 11%, against a bar of 3.5% and 22% for predicting no change", "least_change_taken_as_resolved": "13%"}, "mean bond length": {"bar": "missed, with an error in a change of 2.7% among films, against a bar of 2% and 22% for predicting no change", "least_change_taken_as_resolved": "4%"}, "mean coordination number": {"bar": "missed, with an error in a change of 13% (15% among films), against a bar of 10% and 69% for predicting no change", "least_change_taken_as_resolved": "17%"}}, "failed": {"Tauc gap, between like materials": "an error in a change of 29%, against a bar of 9% and 24% for predicting no change"}}, "atoms_in_the_cell": {"Ge": 35, "Se": 36, "Te": 29}, "density_g_per_cm3": 4.782, "youngs_modulus_gpa": 19.02, "mean_coordination": 2.68, "mean_bond_length_angstrom": 2.504, "formation_energy_ev_per_atom": -0.095, "static_dielectric_constant": 14.677, "refractive_index": 3.16, "tauc_gap_ev": 0.899, "bulk_modulus_gpa": 13.96, "shear_modulus_gpa": 7.471, "electronic_dielectric_constant": 9.04, "hse06_gap_between_levels_at_gamma_ev": 1.239, "failures": [], "structure_from_the_learned_potential": {"cubic_cell_side_angstrom": 14.535, "positions_angstrom": {"Ge": [[8.633, 9.151, 12.599], [10.326, 8.416, 1.204], [4.432, 13.794, 5.644], [10.301, 13.018, 12.713], [11.561, 3.048, 1.111], [0.729, 1.45, 10.848], [1.793, 13.9, 13.239], [3.46, 7.977, 14.459], [13.4, 9.738, 5.961], [10.615, 6.23, 4.492], [3.787, 4.534, 2.924], [13.347, 9.51, 10.567], [0.273, 10.317, 13.81], [0.794, 12.463, 4.825], [9.039, 0.581, 1.112], [3.022, 4.385, 6.456], [9.221, 3.041, 10.024], [6.828, 9.829, 9.599], [10.416, 12.244, 8.634], [13.441, 8.049, 7.791], [5.339, 10.623, 12.679], [11.226, 5.118, 7.681], [7.436, 13.34, 3.932], [4.434, 11.849, 2.068], [4.223, 4.061, 14.026], [7.157, 4.733, 7.004], [3.734, 0.72, 3.65], [10.529, 3.751, 4.467], [11.87, 12.393, 5.633], [4.82, 7.422, 7.461], [8.043, 2.888, 1.814], [14.457, 2.779, 13.508], [12.636, 10.761, 2.257], [1.965, 1.229, 7.541], [6.523, 10.269, 5.687]], "Se": [[10.889, 1.314, 9.916], [5.809, 14.067, 2.358], [11.226, 0.898, 0.206], [1.165, 3.983, 4.985], [2.74, 0.271, 11.091], [11.209, 10.142, 5.091], [3.408, 13.922, 7.832], [10.073, 10.742, 11.669], [1.088, 2.507, 1.043], [10.279, 10.742, 1.153], [13.526, 5.708, 7.356], [11.04, 2.995, 6.669], [6.38, 7.883, 5.702], [12.786, 4.318, 14.068], [11.604, 8.65, 9.202], [12.381, 2.802, 3.323], [7.049, 9.963, 14.19], [13.757, 0.682, 12.565], [9.715, 4.482, 1.132], [13.563, 12.02, 0.236], [9.947, 6.839, 6.68], [0.599, 10.0, 4.378], [6.341, 11.774, 10.86], [2.623, 6.724, 6.74], [6.788, 14.078, 6.092], [13.579, 11.814, 7.21], [9.659, 7.329, 13.719], [7.632, 7.954, 10.802], [9.548, 14.179, 3.235], [10.524, 5.056, 9.932], [8.303, 2.926, 4.201], [4.859, 3.891, 11.783], [5.701, 5.716, 8.767], [10.32, 13.776, 6.677], [2.896, 3.219, 8.493], [1.01, 3.696, 11.632]], "Te": [[3.378, 1.691, 0.294], [1.838, 9.552, 1.17], [0.915, 8.663, 9.274], [8.401, 10.475, 7.67], [6.258, 1.786, 12.415], [13.036, 13.357, 3.557], [14.14, 1.041, 8.583], [3.51, 7.159, 3.585], [1.19, 1.427, 5.039], [2.18, 13.332, 2.444], [7.258, 2.445, 8.466], [9.168, 14.002, 10.332], [8.563, 3.21, 12.559], [4.131, 11.191, 5.206], [13.467, 8.301, 12.865], [5.157, 3.611, 5.249], [7.908, 13.575, 13.949], [5.328, 8.108, 1.729], [4.385, 9.614, 8.752], [1.397, 11.588, 11.773], [3.888, 8.565, 11.993], [4.26, 12.636, 13.836], [7.996, 10.81, 3.653], [13.104, 6.904, 4.129], [12.842, 7.696, 1.484], [13.366, 12.099, 10.785], [2.255, 5.68, 0.035], [6.124, 4.793, 1.24], [8.806, 7.424, 3.111]]}}, "structure_relaxed_by_dft": {"cubic_cell_side_angstrom": 14.667, "positions_angstrom": {"Ge": [[8.629, 9.317, 12.734], [10.493, 8.57, 1.192], [4.526, 13.887, 5.629], [10.471, 12.945, 13.118], [11.607, 3.052, 1.084], [0.769, 1.454, 10.907], [1.824, 14.06, 13.264], [3.304, 8.088, 14.651], [13.452, 9.799, 6.081], [10.652, 6.294, 4.48], [3.827, 4.553, 3.083], [13.481, 9.623, 10.706], [0.322, 10.581, 13.996], [0.695, 12.569, 5.002], [9.062, 0.586, 1.047], [3.173, 4.367, 6.59], [9.328, 3.049, 10.045], [6.831, 9.974, 9.701], [10.605, 12.343, 8.64], [13.495, 8.115, 7.915], [5.292, 10.749, 12.825], [11.284, 5.198, 7.688], [7.513, 13.428, 3.922], [4.543, 11.821, 2.204], [4.214, 4.261, 14.258], [7.345, 4.725, 7.074], [3.796, 0.673, 3.657], [10.57, 3.808, 4.438], [11.915, 12.485, 5.646], [4.972, 7.432, 7.534], [8.068, 2.86, 1.789], [14.566, 2.746, 13.594], [12.91, 10.944, 2.113], [2.05, 1.158, 7.606], [6.586, 10.302, 5.751]], "Se": [[11.16, 1.492, 9.998], [5.84, 14.08, 2.364], [11.285, 0.891, 0.188], [1.325, 4.003, 5.104], [2.809, 0.307, 11.124], [11.294, 10.229, 5.117], [3.464, 13.937, 7.8], [9.965, 10.957, 11.688], [1.098, 2.484, 0.984], [10.527, 10.919, 1.12], [13.587, 5.787, 7.409], [11.112, 3.079, 6.66], [6.472, 7.906, 5.723], [12.855, 4.254, 14.12], [11.713, 8.726, 9.385], [12.436, 2.836, 3.301], [7.037, 10.092, 14.337], [13.915, 0.649, 12.607], [9.743, 4.48, 1.151], [13.823, 12.395, 0.247], [10.032, 6.938, 6.688], [0.662, 10.085, 4.655], [6.246, 11.894, 10.981], [2.741, 6.688, 6.904], [6.879, 14.148, 6.099], [13.579, 11.925, 7.3], [9.758, 7.541, 13.817], [7.635, 8.105, 10.941], [9.603, 14.234, 3.142], [10.485, 5.147, 9.912], [8.415, 2.821, 4.2], [4.948, 4.285, 12.025], [5.873, 5.712, 8.829], [10.45, 13.935, 6.758], [3.039, 3.105, 8.58], [1.012, 3.692, 11.741]], "Te": [[3.425, 1.818, 0.166], [1.707, 9.666, 1.315], [0.874, 8.719, 9.378], [8.363, 10.705, 7.755], [6.216, 2.077, 12.427], [13.111, 13.37, 3.511], [14.338, 1.032, 8.62], [3.514, 7.202, 3.653], [1.272, 1.427, 5.103], [2.266, 13.281, 2.668], [7.39, 2.387, 8.508], [9.726, 14.129, 10.553], [8.688, 3.21, 12.586], [4.198, 11.256, 5.162], [13.545, 8.61, 13.086], [5.296, 3.647, 5.33], [7.963, 13.7, 13.992], [5.279, 8.036, 1.694], [4.436, 9.626, 8.793], [1.431, 11.729, 11.85], [3.821, 8.663, 12.186], [4.203, 12.727, 14.034], [8.053, 10.893, 3.687], [13.155, 6.941, 4.137], [12.775, 7.305, 1.44], [13.524, 12.221, 10.898], [2.128, 5.765, 0.036], [6.168, 4.882, 1.383], [8.907, 7.571, 3.069]]}}, "run_times": ["melt and quench on a learned NEP in LAMMPS, and an anneal on PET-MAD-S 1.6, 6 runs (100 atoms): 674 to 1,076 s each on 4 vCPUs (AMD EPYC, Intel Xeon).", "r²SCAN+rVV10 relaxation in VASP, 6 runs (100 atoms): 436 to 946 s each on 16 vCPUs (AMD EPYC, Intel Xeon).", "r²SCAN response to a field in VASP, 3 runs (100 atoms): 1,238 to 3,422 s each on 16 vCPUs (AMD EPYC, Intel Xeon).", "r²SCAN+rVV10 force constants in VASP, 3 runs (100 atoms): 464 to 734 s each on 16 vCPUs (AMD EPYC, Intel Xeon).", "r²SCAN+rVV10 elastic constants in VASP, 6 runs (100 atoms): 680 to 1,447 s each on 16 vCPUs (AMD EPYC, Intel Xeon).", "HSE06 levels in VASP, 4 runs (100 atoms): 165 to 231 s each on 16 vCPUs (AMD EPYC, Intel Xeon).", "r²SCAN optical spectrum in VASP, 4 runs (100 atoms): 455 to 896 s each on 16 vCPUs (AMD EPYC).", "r²SCAN response to a field in VASP, with no result: 73 s on 16 vCPUs (Intel Xeon)."]}